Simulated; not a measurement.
{"formula": "GaAlSn", "space_group": "P2_1/m", "property": "Bader charges", "method": {"name": "r²SCAN, with Bader's analysis of the density", "program": "our DFT code", "known_error": "In our tests on over 100 crystals, our DFT code's and VASP's mean charges of an element differed by 0.01 e in the median, and by about 0.3 e at most, in perchlorates, where our DFT code's match a calculation with all the electrons."}, "notes": ["A Bader charge is not an oxidation state: in a salt it's usually smaller, and in an alloy it also counts how the atoms share the space.", "Our own script averages the atoms' charges, and gives any maximum of the density on a bond between two like atoms of a non-metal or metalloid to those atoms.", "Electrons between the atoms, as in an electride, count as an atom's unless the density has a maximum there.", "The values leave out spin–orbit coupling.", "The remaining notes are on the crystal's structure and ground state.", "r²SCAN puts grey tin, the reference for Sn, about 0.1 eV per atom too far below white tin, the metal (against the real difference in Mehl et al., arXiv:2010.07168). So a metal's formation energy can be about 0.1 eV too high for each Sn atom, as our fit to measured intermetallics also finds, with a wide scatter. That changes its energy above the hull only where elemental Sn is a competing phase."], "caution": "The crystal's structure or ground state is in some doubt; see the notes after the results.", "structure": {"cell": {"a": 3.007, "b": 3.738, "c": 11.344, "beta": 97.42}, "sites": [["Ga", "2e", 0.2828, 0.25, 0.0702], ["Al", "2e", 0.1579, 0.25, 0.8111], ["Sn", "2e", -0.0539, 0.25, 0.3903]], "relaxed_in": "r²SCAN", "starting_structure": "a calculated one from the Alexandria database"}, "values": {"mean_charges_e": {"Ga": -0.51, "Al": 0.67, "Sn": -0.16}, "mean_basin_volumes_Å3": {"Ga": 19.5, "Al": 15.3, "Sn": 28.4}}, "ground_state": {"method": "r²SCAN", "program": "our DFT code", "energy_above_hull_meV_per_atom": 157, "magnetic_order": "none"}, "notes_on_the_results": {"notes": ["The remaining notes are on the crystal's structure and ground state.", "The crystal's relaxation moved far from the starting structure."]}, "run_times": {"this_property": ["Our DFT code, r²SCAN single point with Bader charges (6 atoms, 728 k-points): 20 s on 4 vCPUs (AMD EPYC)."]}}